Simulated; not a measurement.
{"formula": "Pd3CuAg2", "space_group": "P-3m1", "property": "optical response and colour of a metal", "method": {"name": "r²SCAN", "program": "dft", "known_error": "In our tests on 21 metals, its reflectance near 633 nm missed the measured one by 4 percentage points in the median, but by 19 to 28 in copper, TiN and AuAl₂, and in an earlier test by 38 in VN."}, "notes": ["The spectrum is that of independent particles, without local fields or spin–orbit coupling. The free electrons' damping isn't calculated, but taken as 0.1 eV. The transitions between bands are smeared by 0.1 eV, and their lifetimes, which would smooth peaks and dips, are left out.", "A reflectance is a flat surface's at normal incidence, and the colour is that of its mirror reflection in daylight. They and ε are means over polarisations. The film is free-standing and has that mean ε, and the sunlight is AM1.5G. The sphere is far smaller than the wavelength, and a value for a range is a mean over photon energy.", "r²SCAN puts the filled d bands of Ag too high, so any transitions from them begin too low, in a true metal by some tenths of an eV.", "The lowest plasmon is taken as the first energy at which ε₁ rises through zero with an ε₂ under 2, or under 5 if that zero is sharp."], "structure": {"cell": {"a": 2.793, "c": 13.417}, "sites": [["Pd", "1a", 0, 0, 0], ["Pd", "2d", "1/3", "2/3", 0.348], ["Cu", "1b", 0, 0, 0.5], ["Ag", "2d", "1/3", "2/3", 0.8264]], "relaxed_in": "r²SCAN", "starting_structure": "a calculated one from the Open Quantum Materials Database"}, "values": {"unscreened_plasma_energy_of_free_electrons_eV": 6.34, "least_unscreened_plasma_energy_over_polarisations_eV": 5.75, "polarisation_of_plasmon_and_onset": "across c", "lowest_plasmon_eV": null, "interband_onset_eV": null, "reflectance_percent": {"450 nm": 56, "550 nm": 59, "633 nm": 61, "650 nm": 62}, "permittivity_at_633_nm": {"ε1": -7.6, "ε2": 17}, "interband_ε2": {"0.5 eV": 29, "0.75 eV": 28, "1 eV": 26, "1.25 eV": 22, "1.5 eV": 19, "2 eV": 16, "3 eV": 9.7, "5 eV": 5.0}, "plasmonic_quality_−ε1/ε2_at_633_nm": 0.46, "colour_CIELAB": {"L*": 81, "a*": 0, "b*": 3, "C*": 3}, "sunlight_absorbed_by_an_opaque_piece_percent": 33, "daylight_through_a_10_nm_film_percent": 28, "width_of_hyperbolic_range_eV": 0.0, "absorption_of_a_small_sphere_in_water_um2_per_um3": {"400 to 700 nm": 20, "700 to 1350 nm": 5.3}, "mean_interband_ε2_from_800_to_2500_nm": 24}, "ground_state": {"method": "r²SCAN", "program": "dft", "energy_above_hull_meV_per_atom": 21, "magnetic_order": "none"}, "notes_on_the_results": {"notes": ["The free electrons' plasma energy is 6.34 eV (6.6 across c and 5.7 along c). The plasmon is given for light polarised across c, where the crystal conducts best. That polarisation's ε₁ first rises through zero at 7.17 eV, but with an ε₂ of 2.5 that is too damped to count as a plasmon. With such a loss a zero counts only if its width is under a fifth of its energy, and this one's width is 5.09 eV. That polarisation has no plasmon up to 24 eV.", "For light polarised across c, the ε₂ of the transitions between bands is already over 1 at 0.3 eV, the lowest energy that is looked at, so no onset is given.", "At 633 nm, depending on the polarisation, it reflects 59% across c and 65% along c, a contrast of 5 points by the unrounded values.", "The absorption of a small sphere of it in water has no strong, clear peak between 0.5 and 5 eV, but rises to 94 μm² per μm³ by 5 eV. The sphere's plasmon needs ε₁ near −3.5 and a small ε₂."]}, "run_times": {"this_property": ["r²SCAN single point with independent-particle optics (6 atoms, 882 k-points, 104 bands, k·p interpolation between the k-points): 2.0 min on 4 vCPUs (AMD EPYC)."]}}